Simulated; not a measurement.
{"formula": "Nb6Ru5Ir", "space_group": "Cm", "property": "Mössbauer parameters", "of": {"nucleus": "193Ir"}, "method": {"name": "r²SCAN", "program": "dft", "known_error": "These runs use's own PAW data, which differ from the ground state's."}, "notes": ["Spin–orbit coupling is left out, which can move the gradients at and beside Ir. In our tests it moved some heavy elements' by next to nothing, and Bi's in Bi₂Se₃ by over half."], "values": {"sites": {"Ir": {"isomer_shift_mm_per_s": 1.41, "quadrupole_splitting_mm_per_s": -1.33, "Vzz_1e21_V_per_m2": -8.43, "asymmetry": 0.4, "Vzz_axis": "at 75° to its shortest bond (to Nb)"}}}, "structure": {"cell": {"a": 14.346, "b": 4.32, "c": 7.013, "beta": 119.1}, "sites": [["Nb", "2a", 0, 0, 0], ["Nb", "2a", 0.0089, 0, 0.513], ["Nb", "2a", 0.3199, 0, 0.3257], ["Nb", "2a", 0.3625, 0, 0.8609], ["Nb", "2a", 0.6427, 0, 0.1424], ["Nb", "2a", 0.6936, 0, 0.6893], ["Ru", "2a", 0.1712, 0, 0.4418], ["Ru", "2a", 0.1743, 0, 0.9037], ["Ru", "2a", 0.5028, 0, 0.2914], ["Ru", "2a", 0.5054, 0, 0.7185], ["Ru", "2a", 0.837, 0, 0.5586], ["Ir", "2a", 0.8365, 0, 0.116]], "relaxed_in": "r²SCAN", "starting_structure": "a guess, made by putting other elements into another crystal's structure, and relaxing or resizing it with learned potentials"}, "ground_state": {"method": "r²SCAN", "program": "dft", "energy_above_hull_meV_per_atom": 0, "magnetic_order": "none"}, "notes_on_the_results": {"notes": ["The parameters are for atoms at rest. Velocities are for the γ ray of 73 keV. The splitting has the sign of eQVzz, for the ground level's tabulated quadrupole moment Q of +751 mb (Stone, IAEA, INDC(NDS)-0833, 2021).", "By Löwdin's projections in the DFT code, Ir's d orbitals hold 7.88 electrons, and dxy + dx²−y² − (dxz + dyz)/2 − dz² is −0.08, with z along the axis of Vzz. These counts move charge from anions to cations, so they compare only between sites with like neighbours, and to about 0.03 electron. A positive imbalance makes Vzz more positive, but uneven p orbitals, which aren't counted, often outweigh it.", "The isomer shift is against Ir metal, from the density at the nucleus by a straight line that is fitted to the measured shifts of 7 sites. So few sites make the known error itself unsure, and five of them are complex ions, which we calculated in salts of our own choice."]}, "run_times": {"this_property": ["r²SCAN single point with electric field gradients (12 atoms, 1,125 k-points): 41 s on 16 vCPUs (Intel Xeon).", "r²SCAN single point with electric field gradients on a coarser k-mesh as a check (12 atoms, 480 k-points): 66 s on 4 vCPUs (Intel Xeon).", "r²SCAN single point (12 atoms, 480 k-points): 33 s on 16 vCPUs (AMD EPYC).", "Together these used 24 vCPU-minutes."]}}